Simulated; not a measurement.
{"formula": "LaYGeS", "space_group": "R3m", "property": "Bader charges", "method": {"name": "r²SCAN+rVV10, with Bader's analysis of the density", "program": "our DFT code", "known_error": "In our tests on over 100 crystals, our DFT code's and VASP's mean charges of an element differed by 0.01 e in the median, and by about 0.3 e at most, in perchlorates, where our DFT code's match a calculation with all the electrons."}, "notes": ["A Bader charge is not an oxidation state: in a salt it's usually smaller, and in an alloy it also counts how the atoms share the space.", "Our own script averages the atoms' charges, and gives any maximum of the density on a bond between two like atoms of a non-metal or metalloid to those atoms.", "Electrons between the atoms, as in an electride, count as an atom's unless the density has a maximum there."], "values": {"mean_charges_e": {"La": 1.59, "Y": 1.78, "Ge": -1.88, "S": -1.48}, "mean_basin_volumes_Å3": {"La": 22.7, "Y": 16.3, "Ge": 34.1, "S": 29.8}}, "structure": {"cell": {"a": 4.177, "c": 20.433}, "sites": [["La", "3a", 0, 0, 0], ["Y", "3a", 0, 0, 0.5013], ["Ge", "3a", 0, 0, 0.2466], ["S", "3a", 0, 0, 0.7559]], "relaxed_in": "r²SCAN+rVV10", "starting_structure": "a calculated one from the Alexandria database"}, "ground_state": {"method": "r²SCAN+rVV10", "program": "our DFT code", "energy_above_hull_meV_per_atom": 58, "magnetic_order": "none"}, "run_times": {"this_property": ["Our DFT code, r²SCAN+rVV10 single point with Bader charges (4 atoms, 2,048 k-points): 32 s on 4 vCPUs (AMD EPYC)."]}}